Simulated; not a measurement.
{"formula": "TiCu4ZnIn2", "space_group": "P4/mmm", "property": "magnetic moments under pressure", "method": {"name": "r²SCAN, from cells of slightly less and more volume with the shape and atoms relaxed, at 0 K", "program": "dft", "known_error": "In our tests of r²SCAN on three strongly magnetic metals, the net moment's fall with pressure was within 12% of the measured one in two of them, but three times too small in YFe₂, and in 29 crystals whose d ln m/d ln V was 1 or more, another meta-GGA found no magnetic order in half, and typically differed by a factor of two in the rest."}, "caution": "The crystal's structure or ground state is in some doubt; see the notes after the results.", "values": {"log_moment_slope_with_log_volume": 4.41, "hydrostatic_bulk_modulus_GPa": 119}, "structure": {"cell": {"a": 4.2, "c": 6.729}, "sites": [["Ti", "1a", 0, 0, 0], ["Cu", "4i", 0, 0.5, 0.2571], ["Zn", "1d", 0.5, 0.5, 0.5], ["In", "1b", 0, 0, 0.5], ["In", "1c", 0.5, 0.5, 0]], "relaxed_in": "r²SCAN", "starting_structure": "a calculated one from the Open Quantum Materials Database"}, "ground_state": {"method": "r²SCAN", "program": "dft", "energy_above_hull_meV_per_atom": 72, "magnetic_order": "antiferromagnetic"}, "notes_on_the_results": {"notes": ["With 2% less and more volume (steps of 0.02 in ln V), and the shape and atoms relaxed, in the same magnetic order, the pressure changes by +2.49 and −2.26 GPa, which is a bulk modulus of 119 GPa. Each 1% of volume changes a by 0.35% and c by 0.30%.", "The integral of the spin density's size, which is 0.11 μB per atom, changes by −8.90% when squeezed and by +8.74% when stretched, so d ln m/d ln V is 4.41.", "The remaining notes are on the crystal's structure and ground state.", "Only some starts reach its moments, and DFT often gives such a metal moments that the real one lacks, so this one's may not be real."]}, "run_times": {"this_property": ["r²SCAN relaxation in a fixed cell, 7 runs (16 atoms, 392 k-points, spin-polarised): from 13 s (1 step) to 49 s (2 steps) on 16 vCPUs, summing to 3.9 min."]}}